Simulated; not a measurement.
{"formula": "K2RuCl4F2", "space_group": "C2/m", "property": "relaxed structure and formation energy", "method": {"name": "r²SCAN", "program": "dft", "known_error": "On oxides and halides in our tests, it missed measured formation enthalpies by 0.07 eV per atom and volumes by 1% on average. Its competing phases and elements may have used any of our builds. Put on one zero, their energies agreed within 0.13 meV per atom in nine of ten, but about one magnetic run in fifty ended in another state."}, "notes": ["The hull is built from a list of measured and predicted phases of these elements, in the same method. Most of those were relaxed by a learned potential and then loosely by DFT, which in a few left the potential's cell as it was.", "In our tests the cohesive energies of 22 transition metals missed by 0.4 eV per atom on average, and a compound carries its elements' errors in proportion.", "The formation energy is relative to bcc K, hcp Ru, Cl₂ molecules and F₂ molecules.", "Our list of phases has no other structure of this formula, so none was compared.", "Its gap is called direct or indirect in the zone of the magnetic cell, which is twice as large as the crystal's primitive cell and folds its bands.", "The calculation leaves out spin–orbit coupling, which is strong on Ru, and can change or remove the moments, and with them the order and any gap.", "r²SCAN can choose the wrong magnetic order, or give one to a crystal that really has none."], "caution": "Some of these results are doubtful; see the notes after them.", "structure": {"cell": {"a": 10.804, "b": 6.932, "c": 5.502, "beta": 101.52}, "sites": [["K", "4i", 0.3314, 0, 0.6863], ["Ru", "2a", 0, 0, 0], ["Cl", "8j", 0.096, 0.2431, 0.8045], ["F", "4i", 0.1417, 0, 0.2664]], "relaxed_in": "r²SCAN", "before_relaxation": {"source": "a calculated one from the Alexandria database", "space_group": "C2/m", "cell": {"a": 10.998, "b": 7.112, "c": 5.894, "beta": 106.81}, "sites": [["K", "4i", 0.3192, 0, 0.7119], ["Ru", "2a", 0, 0, 0], ["Cl", "8j", 0.0851, 0.2378, 0.8119], ["F", "4i", 0.1535, 0, 0.2639]]}}, "values": {"formation_energy_eV_per_atom": -1.839, "energy_above_hull_meV_per_atom": 15, "cohesive_energy_eV_per_atom": 3.5, "band_gap_eV": 0.92, "gap_is_direct": true, "least_direct_gap_eV": 0.92, "density_g_per_cm3": 2.95, "volume_Å3_per_atom": 22.43, "magnetic_order": "antiferromagnetic", "kind_of_order_is_decided_in_this_method": true, "net_moment_μB_per_formula_unit": 0.0, "dimensions_of_bonding": 3, "is_polar": false, "nearest_neighbours_Å": {"Ru–F": 1.9, "Ru–Cl": 2.35, "K–F": 2.76}, "neighbours": {"K": "3 F (1 at 2.76 and 2 at 3.48 Å) and 8 Cl at 3.22 to 3.45 Å [1 more F at 4.12 Å]", "Ru": "2 F at 1.90 Å (180° apart) and 4 Cl at 2.35 Å [RuF₂Cl₄ octahedron]", "Cl": "1 Ru at 2.35 Å and 4 K at 3.22 to 3.45 Å", "F": "1 Ru at 1.90 Å and 3 K (1 at 2.76 and 2 at 3.48 Å)"}, "lowest_mixture_of_other_formulas": [{"formula": "K2RuCl6", "space_group": "I4/mmm", "share_of_atoms": 0.667, "formation_energy_eV_per_atom": -1.482, "structure_is_from": "the Materials Project"}, {"formula": "K2RuF6", "space_group": "P-3m1", "share_of_atoms": 0.333, "formation_energy_eV_per_atom": -2.597, "structure_is_by_analogy": true}], "energy_above_that_mixture_meV_per_atom": 15}, "notes_on_the_results": {"notes": ["DFT reaches this structure both by itself and after a learned potential has taken the relaxation's first steps. No distortion of lower symmetry was looked for, except any that an order of spins or orbitals brings, so the crystal may be unstable against one.", "Without a U, the gap in r²SCAN of a compound with moments on an open d shell can be several times too narrow."]}, "run_times": {"relaxation_and_ground_state": ["The learned potential PET-MAD, first guess at the structure, which DFT may not use (9 atoms): 13 s on 4 vCPUs (AMD EPYC).", "r²SCAN single point, 11 runs (9 atoms): from 11 s (105 k-points, light settings) to 30 s (144 k-points, spin-polarised, light settings) on 4 vCPUs (Intel Xeon), summing to 3.5 min.", "r²SCAN single point, 13 runs (spin-polarised): from 5 s (18 atoms, 60 k-points, light settings) to 23 s (18 atoms, 72 k-points, light settings) on 16 vCPUs, summing to 2.9 min.", "r²SCAN relaxation, 5 runs (spin-polarised): from 6 s (9 atoms, 50 k-points, 2 steps) to 30 s (18 atoms, 48 k-points, 7 steps) on 16 vCPUs, summing to 65 s.", "r²SCAN single point with band energies, 2 runs (18 atoms, 108 k-points, spin-polarised): 14 s (bands at 16 k-points) and 41 s (bands at 107 k-points) on 16 vCPUs (Intel Xeon).", "Together these used 94 vCPU-minutes."]}}